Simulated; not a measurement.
{"formula": "In2HfI6", "space_group": "R-3", "property": "refractive index and optical absorption", "method": {"name": "r²SCAN+rVV10 by independent particles, moved to HSE06's gap, without excitons, local fields, phonons or spin–orbit coupling", "program": "dft", "known_error": "In our tests on 54 crystals with direct gaps over 1.2 eV, it missed the refractive index measured below the gap by 3% on average, while Abbe numbers were about a quarter too high, and absorption near the edge was often only half the measured."}, "notes": ["Local fields would lower the index and the absorption most for light polarised perpendicular to its layers. In our tests on four layered semiconductors, that index less the one within the layers was 0.2 to 0.6 too high, so a large birefringence may be half the real one, and a small one many times too small or of the wrong sign. If p, d or f levels of I form a band edge, spin–orbit coupling mixes them, which can brighten a weak or forbidden transition, though not one that parity forbids.", "The onsets share the error of HSE06's gap. In our tests on 31 oxides and halides of Zn, Cd, Ga, In, Ge, Sn or Sb, HSE06's gap was nearly always narrower than the measured one, by 0.55 eV on average.", "Coordinates of k are in the reciprocal axes of the conventional cell.", "The remaining notes are on the crystal's structure and ground state.", "The gap of a halide in r²SCAN+rVV10 is typically 25 to 35% too narrow, by our tests.", "With spin–orbit coupling a gap in r²SCAN+rVV10 is usually too narrow, so it needn't be nearer the real one than the gap without."], "caution": "Some of these results are doubtful; see the notes after them.", "structure": {"cell": {"a": 8.019, "c": 19.287}, "sites": [["In", "6c", 0, 0, 0.2969], ["Hf", "3a", 0, 0, 0], ["I", "18f", 0.0751, 0.3202, 0.0847]], "relaxed_in": "r²SCAN+rVV10", "starting_structure": "a calculated one, made by putting other elements into a structure from the Materials Project or the Crystallography Open Database and relaxing it with the learned potential PET-OMat"}, "values": {"refractive_index_at_long_wavelengths": 2.46, "electronic_permittivity": 6.06, "refractive_index_at_589_nm": 2.81, "refractive_index_at_589_nm_by_polarisation": {"across c": 2.94, "along c": 2.52}, "birefringence_at_long_wavelengths": 0.201, "birefringence_at_589_nm": 0.426, "abbe_number": null, "onset_of_direct_absorption_at_1_per_μm_eV": 2.57, "onset_above_band_gap_eV": 0.09, "onset_of_direct_absorption_at_10_per_μm_eV": 2.6, "direct_absorption_at_589_nm_per_μm": 0, "efficiency_of_an_ideal_solar_cell_0.5_μm_thick_by_direct_absorption_percent": 10.8}, "ground_state": {"method": "r²SCAN+rVV10", "program": "dft", "energy_above_hull_meV_per_atom": 12, "magnetic_order": "none"}, "notes_on_the_results": {"notes": ["Every transition is moved up by 0.48 eV, which makes the least direct gap 2.57 eV, as in HSE06. The band gap in HSE06 is 2.47 eV, and without phonons nothing is absorbed between the two.", "The transition across r²SCAN+rVV10's least direct gap, at the zone-boundary point k = (0, 0.5, 1), is weak: its Kane energy 2|p|²/m is 0.70 eV, as a mean over polarisations (1.0 across c and 0.09 along c). The first transition at that point whose mean Kane energy is 1 eV or more lies 1.30 eV higher. But absorption is strong just above that gap, so the transition across the least direct gap doesn't describe the edge.", "The polarisations' onsets lie close together: their spread, from where one reaches 1 per μm to where all do, is 0.05 eV.", "Up to 10 eV, the mean ε₂, smoothed by 0.1 eV, has peaks of 7.3 at 2.8 eV, 5.9 at 4.1 eV, 8.6 at 5.8 eV and 3.9 at 8.6 eV.", "The mean index rises by 0.8505 from 656 to 486 nm, for an Abbe number of 2.1, which doesn't count, since the crystal absorbs at or near those wavelengths.", "Sunlight (AM1.5G) offers 6.5 mA/cm² above the band gap of 2.47 eV, of which a film 500 nm thick on a mirror, with no reflection at its front, absorbs 5.4 by direct transitions. With only the radiative loss of a perfect absorber with that gap, a film's efficiency would be 10.8%.", "Spin–orbit coupling, which is left out, narrows the least direct gap by 0.08 eV, and may move the onsets by as much.", "The remaining notes are on the crystal's structure and ground state.", "The crystal's relaxation moved far from the starting structure.", "The crystal lies 12 meV per atom above another structure of this formula, one from OQMD in space group P2_1/c."]}, "run_times": {"this_property": ["HSE06 single point with band energies (9 atoms, 3×3×3 k-mesh, bands at 5 k-points): 57 s on 16 vCPUs (Intel Xeon).", "r²SCAN+rVV10 single point with independent-particle optics (9 atoms, 4×4×4 k-mesh, 142 bands, k·p interpolation between the k-points): 2.4 min on 4 vCPUs (Intel Xeon).", "r²SCAN+rVV10 single point with independent-particle optics (9 atoms, 4×4×4 k-mesh, 1 k-point for the optics, 25 empty bands): 24 s on 4 vCPUs (Intel Xeon).", "Together these used 26 vCPU-minutes."]}}